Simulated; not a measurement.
{"formula": "Zn4P6ON12", "space_group": "I-43m", "property": "Seebeck coefficient against doping and temperature", "of": {"carriers": "electrons"}, "method": {"name": "Boltzmann equation at a constant relaxation time, on HSE06's bands with spin–orbit coupling, as our own script fitted them to its levels and r²SCAN's", "program": "The DFT code and BoltzTraP2 26.3.1"}, "notes": ["BoltzTraP2 interpolated the bands from 66 k-points that symmetry leaves distinct, and misses further points near the edges by about 2 meV.", "Each mass is that of one parabolic band with as many electrons and the same conductivity or Seebeck coefficient.", "While one sign of carrier conducts, the coefficient depends on how the relaxation time changes with energy, and not on its length. The second set of values has scattering in proportion to the density of states, which in doped crystals missed measurements by more, nearly always falling short, and sometimes had the wrong sign.", "The highest power factor is sought among the dopings of 10¹⁷ to 10²¹ per cm³ that give the coefficient the carriers' own sign, and leave the Fermi level within 0.5 eV of the gap.", "Doping only moves the Fermi level in the static crystal's bands, which is crude at 10²¹ per cm³. Phonon drag and polarons are left out, and whether the crystal can be so doped or so heated isn't calculated.", "The remaining notes are on the crystal's structure and ground state.", "The gap in r²SCAN is typically 20 to 30% too narrow, by our tests."], "caution": "Some of these results are doubtful; see the notes after them.", "structure": {"cell": {"a": 8.023}, "sites": [["Zn", "8c", 0.1483, 0.1483, 0.1483], ["P", "12d", 0.25, 0.5, 0], ["O", "2a", 0, 0, 0], ["N", "24g", 0.1374, 0.1374, 0.4015]], "relaxed_in": "r²SCAN", "starting_structure": "a calculated one from the Materials Project"}, "values": {"net_doping_per_cm3": [1e+18, 1e+19, 1e+20, 1e+21], "seebeck_coefficient_microvolt_per_K": {"300 K": [-571, -374, -188, -52], "600 K": [-660, -462, -267, -87], "900 K": [-700, -502, -304, -108]}, "seebeck_coefficient_with_scattering_by_density_of_states_microvolt_per_K": {"300 K": [-491, -298, -127, 3], "600 K": [-593, -395, -202, -27], "900 K": [-645, -446, -250, -58]}, "conductivity_over_relaxation_time_1e18_per_ohm_m_s": {"300 K": [0.027, 0.27, 2.6, 17], "600 K": [0.02, 0.2, 1.9, 13], "900 K": [0.014, 0.14, 1.3, 9.7]}, "fermi_level_above_the_conduction_band_bottom_eV": {"300 K": [-0.1, -0.04, 0.03, 0.16], "600 K": [-0.27, -0.15, -0.03, 0.13], "900 K": [-0.48, -0.3, -0.12, 0.09]}, "conductivity_mass_in_electron_masses": {"300 K": [1.0, 1.0, 1.1, 1.6], "600 K": [1.4, 1.4, 1.5, 2.1], "900 K": [2.1, 2.1, 2.1, 2.9]}, "seebeck_mass_in_electron_masses": {"300 K": [1.8, 1.8, 1.9, 1.7], "600 K": [1.8, 1.8, 1.8, 1.5], "900 K": [1.6, 1.6, 1.6, 1.3]}, "highest_power_factor_over_relaxation_time_1e10_W_per_m_K2_s": {"300 K": 9.7, "600 K": 16, "900 K": 17}, "doping_at_that_power_factor_per_cm3": {"300 K": 2e+20, "600 K": 3e+20, "900 K": 4e+20}, "seebeck_coefficient_at_that_power_factor_microvolt_per_K": {"300 K": -148, "600 K": -180, "900 K": -193}, "gap_of_these_bands_eV": 4.64}, "ground_state": {"method": "r²SCAN", "program": "dft", "energy_above_hull_meV_per_atom": 0, "magnetic_order": "none"}, "notes_on_the_results": {"notes": ["The bands are r²SCAN's, corrected by a fit to HSE06's own levels at 34 k-points. Near the edges the fit misses a point that is left out of it by about 1 meV, on average.", "The bands have a gap of 4.64 eV, against a gap of 3.52 eV in r²SCAN with spin–orbit coupling.", "Within 0.3 eV of their bottom, the conduction bands have minima at Γ (one valley) and at P (2 valleys, 0.01 eV higher). Valleys with a barrier of under 15 meV between them count as one."], "on_the_method": {"known_error": "In our only tests with gaps over 1 eV in r²SCAN, on three oxides and TiCoSb, whose gaps reach 2.2 eV, it fell short of all 14 measured coefficients, typically by a third."}}, "run_times": {"this_property": ["r²SCAN+SOC single point with band energies, 3 runs (23 atoms, 32 k-points): from 15 s (bands at 4 k-points) to 69 s (bands at 86 k-points) on 16 vCPUs (AMD EPYC), summing to 1.8 min.", "Gaussian-process model of a hybrid's correction to the bands, 3 runs: 2 s each on 4 vCPUs (AMD EPYC), summing to 6 s.", "HSE06+SOC single point with band energies, 3 runs (23 atoms, 3×3×3 k-mesh, light settings): from 2.3 min to 2.8 min (both of those: bands at 9 k-points) on 32 vCPUs (AMD EPYC), summing to 7.7 min.", "BoltzTraP2, band interpolation and Boltzmann transport (23 atoms, 26 bands, 66 irreducible k-points): 8 s on 4 vCPUs (AMD EPYC).", "BoltzTraP2, band interpolation and search for valleys (23 atoms, 26 bands, 66 irreducible k-points): 3 s on 4 vCPUs (AMD EPYC).", "Together these used 4.6 vCPU-hours."]}}